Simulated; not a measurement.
{"formula": "CsRb2Sb2Br9", "space_group": "P-3m1", "property": "phonon spectrum", "method": {"name": "harmonic phonons by finite displacements in r²SCAN+rVV10", "program": "Our DFT code for the forces and phonopy 4.13 for the dynamical matrices, with our own scripts for the force constants, their interpolation and the sums", "known_error": "In our tests of r²SCAN, 11 of 136 crystals with a measured structure had an imaginary mode, and in 7 crystals whose lowest mode was at 20i to 73i cm⁻¹, VASP's lay within 9 cm⁻¹ of it. Those tests had phonopy's usual interpolation, and not this one, which hasn't been tested against measurement. It's least sure for the softest sound waves, which it can make too stiff or too soft, above all in layers, chains or molecules."}, "notes": ["The force constants are from frozen waves at 4 distinct wavevectors, on a superlattice that is at least 15 Å across.", "The LO–TO splitting is from Born charges and ε∞ found by perturbation theory in our DFT code with r²SCAN.", "The zone's boundary is listed only where a wave doubles the cell.", "A negative frequency is an imaginary one.", "The values leave out spin–orbit coupling.", "The remaining notes are on the crystal's structure and ground state.", "The gap of a halide in r²SCAN+rVV10 is typically 25 to 35% too narrow, by our tests.", "With spin–orbit coupling a gap in r²SCAN+rVV10 is usually too narrow, so it needn't be nearer the real one than the gap without."], "caution": "Some of these results are doubtful; see the notes after them.", "structure": {"cell": {"a": 7.782, "c": 9.584}, "sites": [["Cs", "1a", 0, 0, 0], ["Rb", "2d", "1/3", "2/3", 0.333], ["Sb", "2d", "1/3", "2/3", 0.8072], ["Br", "3e", 0.5, 0, 0], ["Br", "6i", 0.1673, 0.8327, 0.6568]], "relaxed_in": "r²SCAN+rVV10", "starting_structure": "a calculated one, made by putting other elements into a structure from the Materials Project or the Crystallography Open Database and relaxing it with the learned potential PET-OMat"}, "values": {"has_imaginary_modes": true, "most_imaginary_frequency_cm-1": -24, "most_imaginary_at": "A", "highest_frequency_cm-1": 214, "optical_frequencies_at_gamma_cm-1": [-12, -12, 18, 21, 21, 23, 34, 34, 34, 34, 34, 38, 38, 43, 43, 50, 52, 52, 71, 73, 73, 73, 73, 73, 75, 75, 81, 90, 90, 110, 131, 131, 153, 177, 177, 180, 183, 183, 214], "frequencies_at_zone_boundary_cm-1": {"A": [-24, -24, -19, 15, 15, 28, 28, 31, 34, 34, 37, 40, 40, 41, 43, 43, 45, 45, 47, 53, 53, 61, 62, 62, 68, 68, 76, 79, 79, 84, 95, 95, 106, 128, 128, 168, 168, 173, 192, 192, 211, 211], "M": [-22, 23, 23, 27, 29, 32, 33, 33, 34, 36, 36, 37, 38, 39, 43, 46, 48, 50, 54, 56, 57, 57, 59, 61, 63, 68, 73, 75, 78, 82, 94, 98, 102, 128, 144, 148, 168, 177, 183, 191, 200, 210], "L": [6, 17, 22, 24, 27, 31, 31, 32, 32, 35, 37, 38, 38, 39, 42, 48, 50, 51, 52, 53, 54, 56, 67, 67, 67, 72, 73, 73, 76, 78, 91, 98, 104, 132, 136, 151, 177, 178, 179, 183, 196, 211]}, "dispersion_cm-1": {"(ζ, 0, 0)": {"ζ = 0": [-12, -10, 0, 0, 0, 18, 21, 21, 23, 34, 34, 34, 35, 38, 38, 38, 43, 47, 50, 52, 54, 71, 73, 73, 73, 73, 73, 75, 76, 81, 90, 90, 110, 131, 151, 153, 177, 180, 183, 183, 211, 214], "ζ = 1/4*": [-18, 15, 15, 19, 23, 28, 30, 31, 32, 33, 34, 35, 36, 37, 38, 39, 43, 48, 52, 53, 54, 64, 67, 67, 69, 71, 74, 76, 78, 81, 91, 92, 106, 130, 148, 150, 173, 178, 187, 187, 204, 211], "ζ = 1/2": [-22, 23, 23, 27, 29, 32, 33, 33, 34, 36, 36, 37, 38, 39, 43, 46, 48, 50, 54, 56, 57, 57, 59, 61, 63, 68, 73, 75, 78, 82, 94, 98, 102, 128, 144, 148, 168, 177, 183, 191, 200, 210]}, "(ζ, ζ, 0)": {"ζ = 0": [-12, -10, 0, 0, 0, 18, 21, 21, 23, 34, 34, 34, 35, 38, 38, 38, 43, 47, 50, 52, 54, 71, 73, 73, 73, 73, 73, 75, 76, 81, 90, 90, 110, 131, 151, 153, 177, 180, 183, 183, 211, 214], "ζ = 1/3*": [-4, 19, 19, 29, 32, 32, 32, 35, 35, 35, 39, 39, 41, 41, 42, 45, 49, 49, 52, 54, 54, 56, 59, 59, 69, 69, 70, 78, 78, 78, 95, 98, 98, 126, 148, 148, 179, 179, 180, 189, 189, 211], "ζ = 1/2": [-22, 23, 23, 27, 29, 32, 33, 33, 34, 36, 36, 37, 38, 39, 43, 46, 48, 50, 54, 56, 57, 57, 59, 61, 63, 68, 73, 75, 78, 82, 94, 98, 102, 128, 144, 148, 168, 177, 183, 191, 200, 210]}, "(0, 0, ζ)": {"ζ = 0": [-12, -12, 0, 0, 0, 18, 21, 21, 23, 34, 34, 34, 34, 35, 38, 43, 43, 50, 52, 52, 54, 71, 73, 73, 73, 73, 73, 75, 75, 81, 90, 90, 110, 131, 131, 172, 177, 177, 183, 183, 209, 214], "ζ = 1/4*": [-20, -20, -12, 11, 11, 22, 26, 26, 34, 34, 34, 35, 36, 36, 38, 43, 43, 49, 53, 53, 53, 66, 66, 66, 71, 71, 75, 78, 78, 83, 93, 93, 108, 130, 130, 171, 171, 173, 188, 188, 210, 213], "ζ = 1/2": [-24, -24, -19, 15, 15, 28, 28, 31, 34, 34, 37, 40, 40, 41, 43, 43, 45, 45, 47, 53, 53, 61, 62, 62, 68, 68, 76, 79, 79, 84, 95, 95, 106, 128, 128, 168, 168, 173, 192, 192, 211, 211]}}, "density_of_states": {"bin_width_cm-1": 20, "percent_of_modes": [4, 26, 19, 19, 6, 2, 3, 3, 5, 6, 3], "percent_imaginary": 2.6}, "mean_frequency_cm-1": null, "zero_point_energy_meV_per_atom": null, "vibrational_entropy_J_per_K_mol_atoms": null, "isochoric_heat_capacity_J_per_K_mol_atoms": null}, "ground_state": {"method": "r²SCAN+rVV10", "program": "our DFT code", "energy_above_hull_meV_per_atom": 9, "magnetic_order": "none"}, "notes_on_the_results": {"notes": ["For the interpolation, each force constant, apart from the dipoles' part, which is summed by Ewald's method, is shared among its pair's periodic images, with weights that fall as the seventh power of their distance, and the shares are then adjusted to meet Born and Huang's conditions of rotational invariance and zero stress. That leaves the modes at the superlattice's own wavevectors as they were calculated.", "There are imaginary modes at 3 of the 4 wavevectors that were calculated. The lowest calculated mode is 24i cm⁻¹ at A. It has 99% of its kinetic energy on Br. Br moves furthest. So the crystal would probably distort at 0 K, unless zero-point motion prevents it. Heat can make such a structure stable, which harmonic phonons can't show.", "The optical frequencies at Γ are without the shift of the longitudinal modes, which takes none above the highest.", "The sums over the modes don't count as values, since they need every mode to be real. With every imaginary mode, which is 2.6% of all, taken as a real one of the same size, the sums over the zone give a mean frequency of 77 cm⁻¹, a zero-point energy of 14.3 meV per atom, and at 298 K an entropy of 56.2 and a heat capacity of 24.5 J/(K·mol of atoms). The lowest gap in the spectrum runs from 110 to 126 cm⁻¹.", "The dispersion's lines are in the reciprocal axes of the conventional cell, and run from Γ up to the wave that doubles the primitive cell. A point with * is interpolated, which is least sure for the lowest branches, and can make a real mode imaginary, or an imaginary one real. At ζ = 0 the longitudinal modes have their shift for that direction."]}, "run_times": {"this_property": ["Our DFT code, r²SCAN+rVV10 single point (14 atoms, 4×4×4 k-mesh): 12 s on 4 vCPUs (AMD EPYC).", "Our DFT code, r²SCAN+rVV10 single point, 47 runs: from 7 s (14 atoms, 4×4×4 k-mesh) to 20 s (28 atoms, 32 k-points) on 16 vCPUs (AMD EPYC), summing to 11 min.", "Our DFT code, r²SCAN DFPT permittivity and Born charges with their ground state (14 atoms, 36 k-points, further k-points of its own for the field's response): 52 s on 4 vCPUs (Intel Xeon 6975P-C).", "phonopy, phonon spectrum and thermal properties from given force constants (14 atoms): 3 s on 4 vCPUs (AMD EPYC).", "phonopy, phonon spectrum and thermal properties from given force constants (14 atoms): 6 s on 1 vCPU (Intel Xeon).", "phonopy, phonon density of states from given force constants (14 atoms): 2 s on 1 vCPU (Intel Xeon).", "phonopy, phonon dispersion from given force constants (14 atoms): 1 s on 1 vCPU (Intel Xeon).", "Together these used 2.9 vCPU-hours."]}}